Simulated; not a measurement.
{"formula": "Al(SO4)F", "space_group": "C2/c", "property": "spin–orbit splittings at the band edges", "method": {"name": "r²SCAN with spin–orbit coupling", "program": "dft", "known_error": "In our tests on 11 semiconductors with no atom heavier than tellurium, r²SCAN's split-off energies were typically 5% under the measured ones (in Carrier and Wei, arXiv:cond-mat/0403409), while its gaps are usually too narrow, and its spin splittings have had only one test against measurement (Sakano et al., arXiv:1205.3005)."}, "notes": ["The bands, and so the gap, were made self-consistent with spin–orbit coupling, with no atom moved.", "The crystal has an inversion, which with time reversal keeps every level twofold, so no band's spins are split.", "The remaining notes are on the crystal's structure and ground state.", "The gap in r²SCAN is typically 20 to 30% too narrow, by our tests."], "values": {"r²SCAN_gap_without_the_coupling_eV": 7.18, "r²SCAN_gap_with_the_coupling_eV": 7.18, "valence_top_at": "Γ", "conduction_bottom_at": "Γ", "valence_spin_splitting_meV": 0, "valence_spin_splitting_coefficient_α_eV_Å": 0, "conduction_spin_splitting_meV": 0, "conduction_spin_splitting_coefficient_α_eV_Å": 0}, "structure": {"cell": {"a": 6.549, "b": 7.651, "c": 6.81, "beta": 116.28}, "sites": [["Al", "4a", 0, 0, 0], ["S", "4e", 0, 0.3356, 0.25], ["O", "8f", 0.0803, 0.2257, 0.1201], ["O", "8f", 0.187, 0.448, 0.3962], ["F", "4e", 0, 0.9234, 0.25]], "relaxed_in": "r²SCAN", "starting_structure": "a calculated one from the Open Quantum Materials Database"}, "ground_state": {"method": "r²SCAN", "program": "dft", "energy_above_hull_meV_per_atom": 0, "magnetic_order": "none"}, "notes_on_the_results": {"notes": ["Without the coupling, neither edge is a threefold level that lies clear of the other bands, so no split-off energy is given.", "The remaining notes are on the crystal's structure and ground state.", "The crystal's relaxation began in space group P-1 with 14 atoms in the primitive cell, and ended within 0.03 Å of the higher symmetry of space group C2/c."]}, "run_times": {"this_property": ["r²SCAN+SOC single point with band energies (14 atoms, 72 k-points, with a search for the band edges over many further k-points): 10 s on 16 vCPUs (AMD EPYC)."]}}